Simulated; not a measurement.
{"formula": "Tl2Sr3Br8", "space_group": "C2/m", "property": "band gap", "method": {"name": "HSE06, without phonons or spin–orbit coupling, but for the values that name the coupling", "program": "dft", "known_error": "In our tests on ten halides of Tl or Pb, HSE06 without spin–orbit coupling missed the measured gap by 0.3 eV on average, either way."}, "notes": ["HSE06's band edges were sought on its k-mesh, at points where the ground state's bands lie at or near their edges, and where its own levels pointed to a narrower gap. So a place that symmetry doesn't fix is usually taken from those bands, and is only rough.", "The change that spin–orbit coupling makes to the gap is from HSE06 made self-consistent with it.", "In our tests on five halides of Tl or Pb, HSE06's gap with the coupling was 0.4 to 1.0 eV narrower than the measured one.", "Coordinates of k are in the reciprocal axes of the conventional cell."], "values": {"band_gap_eV": 4.86, "gap_type": "indirect", "valence_top_at": "near k = (0.2, 0.07, 0.29)", "conduction_bottom_at": "zone-boundary point k = (1, 0, 0)", "least_direct_gap_eV": 5.03, "least_direct_gap_at": "zone-boundary point k = (1, 0, 0)", "band_gap_with_spin_orbit_eV": 4.53, "least_direct_gap_with_spin_orbit_eV": 4.69}, "structure": {"cell": {"a": 15.913, "b": 8.983, "c": 7.696, "beta": 109.54}, "sites": [["Tl", "4i", 0.2702, 0, 0.8416], ["Sr", "2a", 0, 0, 0], ["Sr", "4h", 0, 0.2595, 0.5], ["Br", "4i", 0.1078, 0, 0.4121], ["Br", "4i", 0.3805, 0, 0.5537], ["Br", "8j", 0.114, 0.2316, 0.9024]], "relaxed_in": "r²SCAN+rVV10", "starting_structure": "a calculated one from the Alexandria database"}, "ground_state": {"method": "r²SCAN+rVV10", "program": "dft", "energy_above_hull_meV_per_atom": 83, "band_gap_eV": 4.38, "band_gap_with_spin_orbit_eV": 4.02, "magnetic_order": "none"}, "run_times": {"this_property": ["HSE06 single point with band energies, 2 runs (13 atoms): 20 s (9 k-points, bands at 3 k-points) and 36 s (12 k-points, bands at 7 k-points) on 16 vCPUs (Intel Xeon).", "HSE06+SOC single point with band energies (13 atoms, 9 k-points, bands at 3 k-points): 2.2 min on 16 vCPUs (Intel Xeon).", "Together these used 50 vCPU-minutes."]}}